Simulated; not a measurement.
{"formula": "CeIClF", "space_group": "R3m", "property": "refractive index and optical absorption", "method": {"name": "r²SCAN+rVV10 by independent particles, moved to HSE06's gap, without excitons, local fields, phonons or spin–orbit coupling", "program": "dft", "known_error": "We have no test on magnets, and in our tests on 54 other crystals with direct gaps over 1.2 eV, it missed the refractive index measured below the gap by 3% on average."}, "notes": ["Spin–orbit coupling, which is left out, splits a partly filled f shell, and may change the gap and this spectrum markedly.", "The onsets share the error of HSE06's gap. We have no test on such magnets, and in our tests on 44 magnetic insulators of 3d metals HSE06 missed the measured gap by 0.7 eV on average.", "The remaining notes are on the crystal's structure and ground state.", "r²SCAN leaves the 4f electron of trivalent Ce at the Fermi level, which can make an insulator a metal. A partly filled 4f shell has several states in r²SCAN, and a calculation can end in one that is up to 0.1 eV per atom above the lowest.", "r²SCAN+rVV10 can choose the wrong magnetic order, or give one to a crystal that really has none."], "caution": "The crystal's structure or ground state is in some doubt; see the notes after the results.", "values": {"refractive_index_at_long_wavelengths": 1.83, "electronic_permittivity": 3.35, "refractive_index_at_589_nm": 1.86, "birefringence_at_long_wavelengths": 0.004, "birefringence_at_589_nm": 0.005, "abbe_number": 43, "onset_of_direct_absorption_at_1_per_μm_eV": 4.04, "onset_above_band_gap_eV": 0.02, "onset_of_direct_absorption_at_10_per_μm_eV": 5.91, "direct_absorption_at_589_nm_per_μm": 0, "efficiency_of_an_ideal_solar_cell_0.5_μm_thick_by_direct_absorption_percent": 0.0}, "structure": {"cell": {"a": 4.185, "c": 21.287}, "sites": [["Ce", "3a", 0, 0, 0], ["I", "3a", 0, 0, 0.2274], ["Cl", "3a", 0, 0, 0.4131], ["F", "3a", 0, 0, 0.667]], "relaxed_in": "r²SCAN+rVV10", "starting_structure": "a calculated one from the Alexandria database"}, "ground_state": {"method": "r²SCAN+rVV10", "program": "dft", "energy_above_hull_meV_per_atom": 3, "magnetic_order": "antiferromagnetic", "kind_of_order_is_decided_in_this_method": false}, "notes_on_the_results": {"notes": ["Every transition is moved up by 2.98 eV, which makes the least direct gap 4.04 eV, as in HSE06. The band gap in HSE06 is 4.02 eV, and without phonons nothing is absorbed between the two.", "The transition across r²SCAN+rVV10's least direct gap is forbidden or nearly so: its Kane energy 2|p|²/m is under 0.01 eV. No transition at that point up to 3.0 eV higher has a mean Kane energy of 1 eV.", "The polarisations' onsets lie close together: their spread, from where one reaches 1 per μm to where all do, is 0.02 eV.", "Up to 11 eV, the mean ε₂, smoothed by 0.1 eV, has peaks of 1.8 at 6.9 eV and 5.7 at 9.6 eV.", "The shift exceeds the gap that it corrects, so the strength of the absorption near the edge is uncertain. Where that absorption is strong, the index is uncertain too, even at long wavelengths. In a magnet one shift for all transitions is crude, and those within an ion's own shell, which colour many such crystals, are missing. Its magnetic order, with its orbitals, has less symmetry than the given structure, and so adds to any difference between polarisations. Domains, or warmth, would average that part out. Local fields would lower the index and the absorption most for light polarised perpendicular to its layers. In our tests on four layered semiconductors, that index less the one within the layers was 0.2 to 0.6 too high, so a large birefringence may be half the real one, and a small one many times too small or of the wrong sign. If p, d or f levels of I form a band edge, spin–orbit coupling mixes them, which can brighten a weak or forbidden transition, though not one that parity forbids. r²SCAN+rVV10 misplaces the f levels of Ce, so the transitions from or to them are unreliable.", "The remaining notes are on the crystal's structure and ground state.", "The magnetic order is undecided, since the states that were compared may fill their orbitals differently.", "Beside the open 4f shell of trivalent Ce, the gap in r²SCAN+rVV10 usually opens at the 4f levels, and one of this size was typically a third of HSE06's in our tests."]}, "run_times": {"this_property": ["HSE06 single point with band energies, with its SCF unconverged, 2 runs (16 atoms, 20 k-points, bands at 7 k-points, spin-polarised): 69 s to 3.6 min each on 16 vCPUs.", "PBEsol+U single point, 2 runs (16 atoms, 6 k-points, spin-polarised): 31 s to 3.5 min each on 4 vCPUs (Intel Xeon).", "PBEsol+U search for the lowest filling of the orbitals (16 atoms, 6 k-points, spin-polarised, light settings): 1.7 min on 4 vCPUs (Intel Xeon).", "HSE06 single point with band energies (16 atoms, 20 k-points, bands at 7 k-points, spin-polarised): 17 min on 16 vCPUs (Intel Xeon).", "r²SCAN+rVV10 single point with independent-particle optics, 2 runs (16 atoms, 5×5×5 k-mesh, spin-polarised): 5.3 min (1 k-point for the optics, 73 empty bands) and 13 min (126 empty bands, k·p interpolation between the k-points) on 16 vCPUs.", "Together these used 11 vCPU-hours."]}}